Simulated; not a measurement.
{"formula": "Tl2Sc2PaSe6", "space_group": "C2/m", "property": "magnetic ground state among collinear orders", "method": {"name": "r²SCAN+rVV10", "program": "dft", "known_error": "On compounds of Ce, Yb and the actinides in our tests, it told rightly whether a magnet has a net moment or is an antiferromagnet in 29 of 41, and gave moments to 30 of 43 that have no magnetic order. Its competing phases and elements may have used any of our builds. Put on one zero, their energies agreed within 0.13 meV per atom in nine of ten, but about one magnetic run in fifty ended in another state."}, "notes": ["The moments are spins alone, and a site's is that within a sphere whose radius is about 0.4 of its atom's shortest bond.", "The values with spin–orbit coupling rest on a further run, with no atom moved and the spins started along c. All the others leave it out.", "Few compounds of Pa have been made, so a missing competing phase is likelier than usual.", "A partly filled 5f shell has several states in r²SCAN, and a calculation can end in one that is up to 0.1 eV per atom above the lowest, with another gap and another ranking of the magnetic orders.", "The moments on protactinium are the spins alone, without the orbital moment, which opposes the spin and is usually as large or larger. The real moments on protactinium, and their order, may be quite different, or they may vanish.", "The fillings of the 5f orbitals in these states weren't compared, so some of the difference between them may not be a coupling of the spins.", "r²SCAN puts the filled 5f levels of protactinium too high and the empty ones too low, so the real gap may be much wider than r²SCAN's.", "With spin–orbit coupling a gap in r²SCAN+rVV10 is usually too narrow, so it needn't be nearer the real one than the gap without."], "caution": "Some of these results are doubtful; see the notes after them.", "values": {"magnetic_order": "antiferromagnetic", "kind_of_order_is_decided_in_this_method": true, "net_moment_μB_per_formula_unit": 0.0, "site_moments_μB": {"Pa": [0.95, -0.95]}, "with_spin_orbit": {"sizes_of_spin_moments_μB": {"Pa": 0.85}}, "without_it_on_the_same_k_points": {"sizes_of_spin_moments_μB": {"Pa": 0.95}}, "list_of_orders": [{"order": "the ground state's order (spins opposed in all of the Pa–Pa pairs at 6.89 Å, half at 6.92 Å and none at 8.04 Å)", "energy_meV_per_magnetic_atom": -113}, {"order": "spins opposed in all of the Pa–Pa pairs at 6.89 Å, half at 6.92 Å and all at 8.04 Å", "energy_meV_per_magnetic_atom": -113}, {"order": "spins opposed in none of the Pa–Pa pairs at 6.89 Å, all at 6.92 Å and all at 8.04 Å", "energy_meV_per_magnetic_atom": -113}, {"order": "spins opposed in none of the Pa–Pa pairs at 6.89 Å, none at 6.92 Å and all at 8.04 Å", "energy_meV_per_magnetic_atom": -58}, {"order": "parallel spins", "energy_meV_per_magnetic_atom": 0}]}, "structure": {"cell": {"a": 6.892, "b": 12.003, "c": 8.04, "beta": 106.33}, "sites": [["Tl", "4g", 0, 0.1628, 0], ["Sc", "4h", 0, 0.3326, 0.5], ["Pa", "2c", 0, 0, 0.5], ["Se", "4i", 0.2832, 0, 0.3005], ["Se", "8j", 0.2378, 0.173, 0.6993]], "relaxed_in": "r²SCAN+rVV10", "starting_structure": "a calculated one from the Alexandria database"}, "ground_state": {"method": "r²SCAN+rVV10", "program": "dft", "energy_above_hull_meV_per_atom": 24}, "notes_on_the_results": {"notes": ["By their coarse meshes of k-points, the list's energies can be several meV off.", "Spins are opposed in all of the Pa–Pa pairs at 6.89 Å and in half at 6.92 Å. The spins form alternating (110) layers, 5.8 Å apart. With its spins parallel, the net moment is 1.00 μB per formula unit, which counts the spin outside the spheres too.", "This is the lowest state found from seven collinear starts. The list's distances and energies, per Pa, are from rougher runs with fewer k-points, on the structure relaxed from parallel spins. With the two compared states relaxed and with the full k-points, this state lies 111 meV per Pa below parallel spins. The list leaves out further states, from −57 up.", "The ground state's band edges weren't searched for again with spin–orbit coupling, so its gap with that may be too wide."]}}